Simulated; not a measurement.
{"formula": "CuVO3", "space_group": "R-3", "property": "point defect", "of": {"defect": "interstitial V"}, "method": {"name": "HSE06 supercell at one k-point, with the atoms held where r²SCAN left them after a search in PBEsol, and corrected for its size", "program": "VASP 6.6.1, with our DFT code for the band gap and the permittivities, and pydefect 0.10.1 for the correction", "known_error": "This sort of defect wasn't checked systematically, but donors' levels deeper than 0.1 eV were 0.3 eV from measured ones on average, and anion vacancies' 0.5 eV."}, "notes": ["Charges from +5 to −3 were calculated, in a supercell of 80 atoms whose images lie 9.9 Å apart. There, at one mean-value k-point, away from Γ, VASP relaxed 42 defect structures with PBEsol, and then, with r²SCAN, the best at each charge that the defect held. A relaxation stops, often at its first step in the second functional, once it is predicted to gain under 4 meV more in the first or 8 meV in the second, and that gain is counted. One that runs out of steps may have up to 50 meV left. The size correction (after Kumagai and Oba) uses a static permittivity of 17 to 46 by axis.", "Only its likeliest places were calculated, so a lower one may have been missed.", "The remaining notes are on the crystal's structure and ground state.", "r²SCAN puts Cu's and Ag's filled d levels too high, so such a compound's gap is typically 0.8 to 1.5 eV too narrow, and can close."], "caution": "Some of these results are doubtful; see the notes after them.", "values": {"stable_charges": null, "transition_levels": null}, "structure": {"cell": {"a": 4.929, "c": 14.059}, "sites": [["Cu", "6c", 0, 0, 0.1415], ["V", "6c", 0, 0, 0.3552], ["O", "18f", 0.0078, 0.37, 0.9237]], "relaxed_in": "r²SCAN", "starting_structure": "a calculated one from the Materials Project"}, "ground_state": {"method": "r²SCAN", "program": "our DFT code", "energy_above_hull_meV_per_atom": 0, "magnetic_order": "none"}, "notes_on_the_results": {"notes": ["VASP then ran HSE06 on nine of the defect's structures and on the perfect cell, with the atoms held. Those are the states that were stable in r²SCAN or might become so, and the hybrid hasn't tested any other charge. The valence-band top is the perfect cell's highest level, moved by r²SCAN's step from its k-point to the true top, and the gap of 1.5 eV is HSE06's by our DFT code.", "Its levels in HSE06 aren't settled, since not every run finished soundly.", "Counting from the valence-band top, the study from r²SCAN's energies, in the same gap, has (+5/+4) at 0.44 eV; (+4/+3) at 0.83 eV; (+3/+2) at 0.93 eV; (+2/+1) at 1.02 eV; (+1/−3) at 1.18 eV.", "These further numbers aren't settled. HSE06 has only a state at a charge of +5, and so no level."]}, "run_times": {"this_property": ["Our DFT code, r²SCAN single point (10 atoms, 98 k-points): 5 s on 4 vCPUs (AMD EPYC).", "Our DFT code, HSE06 single point with band energies (10 atoms, 196 k-points, bands at 6 k-points): 85 s on 16 vCPUs (AMD EPYC).", "Our DFT code, r²SCAN single point with band energies (10 atoms, 200 k-points, bands at 4 k-points): 5 s on 4 vCPUs (AMD EPYC).", "Our DFT code, r²SCAN DFPT Γ-point phonons, permittivity and Born charges with their ground state (10 atoms, 432 k-points, further k-points of its own for the field's response): 3.4 min on 4 vCPUs (Intel Xeon Platinum 8259CL).", "pydefect, finite-size charge corrections, 52 runs: 2 to 4 s each on 4 vCPUs, summing to 2.2 min.", "Its runs, timed or not, include those on the perfect crystal, and the semilocal search for the defect's structures."]}}